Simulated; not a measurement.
{"formula": "BaSi7P10", "space_group": "P1", "property": "band gap", "method": {"name": "HSE06, without phonons or spin–orbit coupling, but for the values that name the coupling", "program": "dft", "known_error": "In our tests on 150 semiconductors to which it gave 1 to 4 eV, HSE06 missed the measured gap by 0.3 eV on average, and was up to about 1 eV too narrow in ionic ones."}, "notes": ["Coordinates of k are in the reciprocal axes of the conventional cell."], "structure": {"cell": {"a": 6.217, "b": 8.159, "c": 8.205, "alpha": 106.81, "beta": 98.77, "gamma": 105.33}, "sites": [["Ba", "1a", -0.0025, 0.0012, 0.0006], ["Si", "1a", 0.0407, 0.825, 0.4482], ["Si", "1a", 0.2354, 0.586, 0.0877], ["Si", "1a", 0.4146, 0.2988, 0.7393], ["Si", "1a", 0.486, 0.6426, 0.5235], ["Si", "1a", 0.5692, 0.0114, 0.3635], ["Si", "1a", 0.665, 0.3833, 0.1721], ["Si", "1a", 0.9462, 0.4647, 0.6196], ["P", "1a", 0.1007, 0.3567, 0.818], ["P", "1a", 0.2089, 0.7265, 0.6458], ["P", "1a", 0.2783, 0.0919, 0.4573], ["P", "1a", 0.3527, 0.4328, 0.2534], ["P", "1a", 0.4492, 0.8454, 0.0838], ["P", "1a", 0.543, 0.1677, 0.9135], ["P", "1a", 0.6659, 0.5542, 0.7262], ["P", "1a", 0.7555, 0.9069, 0.5577], ["P", "1a", 0.8351, 0.2551, 0.3487], ["P", "1a", 0.9176, 0.6392, 0.1659]], "relaxed_in": "r²SCAN", "starting_structure": "a calculated one from the Open Quantum Materials Database"}, "values": {"band_gap_eV": 1.38, "gap_type": "indirect", "valence_top_at": "zone-boundary point k = (0.5, −0.5, 0.5)", "conduction_bottom_at": "zone-boundary point k = (0, 0, 0.5)", "least_direct_gap_eV": 1.49, "least_direct_gap_at": "zone-boundary point k = (0.5, −0.5, 0.5)", "band_gap_with_spin_orbit_eV": 1.38}, "ground_state": {"method": "r²SCAN", "program": "dft", "energy_above_hull_meV_per_atom": 0, "band_gap_eV": 1.01, "magnetic_order": "none"}, "notes_on_the_results": {"notes": ["Spin–orbit coupling doesn't change the gap in r²SCAN on this structure, and so is taken not to change HSE06's."]}, "run_times": {"this_property": ["HSE06 single point with band energies (18 atoms, 45 k-points, bands at 5 k-points): 2.4 min on 32 vCPUs (AMD EPYC).", "r²SCAN+SOC single point with band energies (18 atoms, 36 k-points, with a search for the band edges): 15 min on 16 vCPUs (AMD EPYC).", "Together these used 5.4 vCPU-hours.", "Of these, the runs added for a study of the band edges with spin–orbit coupling used 4.1 vCPU-hours."]}}